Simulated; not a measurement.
{"formula": "Ag2Au6In", "space_group": "C2/m", "property": "Bader charges", "method": {"name": "r²SCAN, with Bader's analysis of the density", "program": "our DFT code", "known_error": "In our tests on over 100 crystals, our DFT code's and VASP's mean charges of an element differed by 0.01 e in the median, and by about 0.3 e at most, in perchlorates, where our DFT code's match a calculation with all the electrons."}, "notes": ["Sites are numbered by element in the order of the structure's list, and are given only where an element's atoms differ by 0.05 e or more.", "A Bader charge is not an oxidation state: in a salt it's usually smaller, and in an alloy it also counts how the atoms share the space.", "Our own script averages the atoms' charges, and gives any maximum of the density on a bond between two like atoms of a non-metal or metalloid to those atoms.", "Electrons between the atoms, as in an electride, count as an atom's unless the density has a maximum there.", "The values leave out spin–orbit coupling."], "values": {"mean_charges_e": {"Ag": 0.21, "Au": -0.21, "In": 0.84}, "charges_of_unlike_sites_e": {"Au1": -0.18, "Au2": -0.36, "Au3": -0.09}, "mean_basin_volumes_Å3": {"Ag": 15.8, "Au": 18.9, "In": 15.8}}, "structure": {"cell": {"a": 9.14, "b": 4.199, "c": 8.751, "beta": 106.9}, "sites": [["Ag", "4i", 0.3255, 0, 0.7699], ["Au", "4i", 0.0042, 0, 0.3324], ["Au", "4i", 0.3368, 0, 0.1102], ["Au", "4i", 0.3363, 0, 0.4453], ["In", "2a", 0, 0, 0]], "relaxed_in": "r²SCAN", "starting_structure": "a calculated one from the Alexandria database"}, "ground_state": {"method": "r²SCAN", "program": "our DFT code", "energy_above_hull_meV_per_atom": 19, "magnetic_order": "none"}, "run_times": {"this_property": ["Our DFT code, r²SCAN single point with Bader charges (9 atoms, 576 k-points): 16 s on 16 vCPUs (AMD EPYC)."]}}